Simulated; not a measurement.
{"material": "Au(111) on Zr-ended CaZrO₃(010) (orthorhombic perovskite structure)", "family": "metal films on oxides and halides", "design": {"metal": "Au(111)", "substrate": "CaZrO3(010):Zr"}, "interface": "Au(111) on Zr-ended CaZrO₃(010) (orthorhombic perovskite structure)", "metal_structure": "fcc", "model": "A clean film on a clean face, at 0 K. It is strained to a common cell with at least six of its atoms to a layer, and never to a smaller one or a multiple of that, even where the two lattices match, so it usually meets the face at many different sites. The work of adhesion is the work to part them, or twice the metal's surface energy if that is less. The contact angle follows from it by the Young–Dupré equation.", "method": "r²SCAN+rVV10 with PAW at 450 eV, in the DFT code. The learned potential PET-MAD searched for the face's reconstruction and the film's placing, and DFT relaxed the lowest that it found, with the ceramic's lower half held and the film's outer layers rigid. There is no dipole correction. Each material's crystal and surface energy, and an insulator's band edges, were calculated once beforehand, and aren't among this design's timed runs.", "check_against_measurements": {"summary": "The work of adhesion was compared with published wetting, mostly read at second hand (Harding 1970, Ogino 1973, Li 1992, Gladkikh 2015, and others). Nearly all is of liquid drops, whose works were divided by 0.78, the median ratio of the liquids' measured tensions to the calculated surface energies. On 46 pairs, changes were 0.73 J/m² off, against 0.84 for predicting none, but changes of substrate alone were no better than predicting none, and Fe, Co and Ni on silica came out about 1 J/m² too low. So the least change is supported only for a change of metal. A single contact angle, fitted to all pairs, does better, at 0.60. Pairs that reacted in the laboratory were left out, though some are allowed here, such as Ti on MgO. The angle was not scored, and the height and the barrier are unchecked. Three pairs that were found later, on Y₂O₃ and BaTiO₃, were missed by 0.4 to 0.6 J/m², and leave those figures nearly as they are. Only 16 of the listed crystals were compared, so the rest are unchecked, as are films of Sb, Bi and compounds.", "properties": {"work of adhesion": {"bar": "missed, with an error in a change of 0.73 J/m² where at most 0.45 was allowed, and 73% of signs right where 80% were needed", "least_change_taken_as_resolved": "0.8 J/m²"}}, "failed": {"a work of adhesion's change between two substrates": "an error in a change of 0.68 J/m², against a bar of 0.45 and 0.60 for predicting no change"}}, "warnings": ["This face's ending names its highest atoms, or an ionic crystal's highest cation, which needn't make up its whole outer plane."], "work_of_adhesion_J_per_m2": 1.0, "work_to_part_J_per_m2": 1.0, "work_to_part_before_sides_relax_J_per_m2": 1.14, "work_to_part_by_PET_MAD_J_per_m2": 0.53, "given_back_as_sides_relax_J_per_m2": {"film": 0.03, "ceramic": 0.12}, "contact_angle_degrees": 101, "metal_surface_energy_J_per_m2": 1.22, "ceramic_surface_energy_mean_of_both_faces_J_per_m2": 1.48, "first_layer_above_highest_ceramic_atom_angstrom": 2.36, "first_layer_to_nearest_ceramic_atom": {"Au–Ca": {"least_angstrom": 4.63, "mean_angstrom": 4.9, "film_atoms": 13, "film_atoms_near_the_least": 8, "near_means_within_angstrom": 0.35}, "Au–O": {"least_angstrom": 2.35, "mean_angstrom": 2.94, "film_atoms": 13, "film_atoms_near_the_least": 5, "near_means_within_angstrom": 0.35}, "Au–Zr": {"least_angstrom": 2.94, "mean_angstrom": 3.22, "film_atoms": 13, "film_atoms_near_the_least": 8, "near_means_within_angstrom": 0.35}}, "in_the_top_angstrom_of_a_cell_of_the_bare_face": "4 O and 2 Zr", "area_angstrom2": 96.1, "film_principal_strains": [0.0551, -0.0377], "angle_as_laid_between_film_shortest_in_plane_bond_and_face_shortest_repeat_degrees": 8.4, "k_mesh": [3, 2, 1], "electron_barrier_with_HSE06_edges_eV": 2.9, "ceramic_HSE06_gap_on_its_mesh_eV": 5.66, "barrier_range_over_the_middle_atoms_eV": 0.09, "barrier_definition": "The bulk's HSE06 conduction edge, lined up on the electrostatic potential at the slab's middle atoms, less the slab's r²SCAN+rVV10 Fermi level. The range is the span of those atoms' line-ups. That span is between single sites of a thin, relaxed slab, and isn't the mean's error. In 173 test designs the innermost atoms alone moved the mean by at most about 0.25 eV.", "bulk_HSE06_and_r2SCAN_edges_seconds_on_16_CPUs": 69, "crystals": ["CaZrO₃ is indexed in Pnma, with a = 5.755 Å, b = 7.991 Å, c = 5.565 Å, as DFT relaxed it. It started from the Crystallography Open Database's entry 1532747, which PET-MAD relaxed first."], "structure_relaxed_by_PET_MAD": {"cell_angstrom": [[5.565, 5.755, 0.0], [-11.13, 5.755, 0.0], [0.0, 0.0, 34.978]], "elements": ["Ca", "Ca", "Ca", "Ca", "Ca", "Ca", "O", "O", "O", "O", "O", "O", "O", "O", "O", "O", "O", "O", "Zr", "Zr", "Zr", "Zr", "Zr", "Zr", "O", "O", "O", "O", "O", "O", "Ca", "Ca", "Ca", "Ca", "Ca", "Ca", "O", "O", "O", "O", "O", "O", "O", "O", "O", "O", "O", "O", "Zr", "Zr", "Zr", "Zr", "Zr", "Zr", "O", "O", "O", "O", "O", "O", "Ca", "Ca", "Ca", "Ca", "Ca", "Ca", "O", "O", "O", "O", "O", "O", "O", "O", "O", "O", "O", "O", "Zr", "Zr", "Zr", "Zr", "Zr", "Zr", "O", "O", "O", "O", "O", "O", "Ca", "Ca", "Ca", "Ca", "Ca", "Ca", "O", "O", "O", "O", "O", "O", "O", "O", "O", "O", "O", "O", "Zr", "Zr", "Zr", "Zr", "Zr", "Zr", "O", "O", "O", "O", "O", "O", "Au", "Au", "Au", "Au", "Au", "Au", "Au", "Au", "Au", "Au", "Au", "Au", "Au", "Au", "Au", "Au", "Au", "Au", "Au", "Au", "Au", "Au", "Au", "Au", "Au", "Au", "Au", "Au", "Au", "Au", "Au", "Au", "Au", "Au", "Au", "Au", "Au", "Au", "Au", "Au", "Au", "Au", "Au", "Au", "Au", "Au", "Au", "Au", "Au", "Au", "Au", "Au"], "positions_angstrom": [[-2.648, 6.112, 5.663], [-8.213, 6.112, 5.663], [2.917, 6.112, 5.663], [-5.7, 8.99, 5.663], [-0.135, 3.235, 5.663], [-5.7, 3.235, 5.663], [-2.242, 8.337, 5.5], [-7.806, 8.337, 5.5], [-2.242, 2.582, 5.5], [-6.106, 5.46, 5.5], [5.023, 5.46, 5.5], [-0.542, 5.46, 5.5], [-3.823, 10.406, 7.01], [1.742, 4.65, 7.01], [-3.823, 4.65, 7.01], [-4.525, 7.528, 7.01], [1.04, 1.773, 7.01], [1.04, 7.528, 7.01], [-2.801, 8.65, 7.43], [2.763, 2.894, 7.43], [-2.801, 2.894, 7.43], [-5.546, 5.772, 7.43], [-11.111, 5.772, 7.43], [0.019, 5.772, 7.43], [-1.744, 6.832, 7.862], [-7.308, 6.832, 7.862], [-1.744, 1.076, 7.862], [-6.604, 3.954, 7.862], [-6.604, 9.709, 7.862], [-1.039, 3.954, 7.862], [-8.279, 5.451, 9.476], [2.85, 5.451, 9.476], [-2.714, 5.451, 9.476], [-0.068, 8.329, 9.476], [-5.633, 8.329, 9.476], [-0.068, 2.574, 9.476], [-3.382, 8.876, 9.471], [2.183, 3.121, 9.471], [-3.382, 3.121, 9.471], [-4.966, 5.999, 9.471], [-10.53, 5.999, 9.471], [0.599, 5.999, 9.471], [-6.661, 4.028, 11.0], [-6.661, 9.783, 11.0], [-1.097, 4.028, 11.0], [-1.686, 6.906, 11.0], [-7.251, 6.906, 11.0], [-1.686, 1.15, 11.0], [-5.562, 5.753, 11.458], [-5.562, 11.509, 11.458], [0.003, 5.753, 11.458], [-2.786, 8.631, 11.458], [2.779, 2.876, 11.458], [-2.786, 2.876, 11.458], [-4.469, 7.484, 11.929], [1.096, 1.729, 11.929], [1.096, 7.484, 11.929], [-3.878, 10.362, 11.929], [1.687, 4.607, 11.929], [-3.878, 4.607, 11.929], [-2.859, 6.05, 13.504], [-8.426, 6.052, 13.503], [2.703, 6.052, 13.509], [-5.483, 8.932, 13.51], [0.082, 3.174, 13.507], [-5.482, 3.173, 13.507], [-2.171, 8.381, 13.455], [-7.737, 8.386, 13.459], [-2.177, 2.634, 13.463], [-6.171, 5.506, 13.459], [4.959, 5.512, 13.458], [-0.603, 5.506, 13.462], [-3.9, 10.321, 14.989], [1.665, 4.564, 14.997], [-3.9, 4.562, 14.987], [-4.441, 7.439, 14.995], [1.128, 1.689, 14.989], [1.123, 7.442, 14.999], [-2.765, 8.636, 15.464], [2.804, 2.881, 15.47], [-2.767, 2.883, 15.473], [-5.576, 5.754, 15.467], [-0.011, 0.008, 15.467], [-0.011, 5.758, 15.472], [-1.712, 6.862, 15.902], [-7.269, 6.866, 15.909], [-1.715, 1.111, 15.9], [-6.626, 3.983, 15.893], [-6.621, 9.742, 15.895], [-1.068, 3.988, 15.911], [-8.261, 5.49, 17.588], [2.868, 5.496, 17.59], [-2.689, 5.512, 17.596], [-0.096, 8.378, 17.594], [-5.635, 8.372, 17.59], [-0.073, 2.63, 17.595], [-3.332, 8.857, 17.468], [2.225, 3.113, 17.482], [-3.366, 3.12, 17.493], [-4.99, 5.942, 17.482], [-10.549, 6.002, 17.47], [0.569, 5.978, 17.487], [-6.748, 4.179, 18.977], [-6.739, 9.942, 18.959], [-1.198, 4.186, 18.979], [-1.588, 7.058, 18.976], [-7.165, 7.051, 18.977], [-1.598, 1.307, 18.958], [-5.519, 5.746, 19.443], [-11.063, 5.743, 19.434], [0.058, 5.746, 19.457], [-2.845, 8.62, 19.45], [2.735, 2.87, 19.451], [-2.831, 2.857, 19.446], [-4.516, 7.563, 19.632], [1.043, 1.838, 19.714], [1.032, 7.572, 19.743], [-3.824, 10.444, 19.683], [1.759, 4.713, 19.717], [-3.841, 4.674, 19.813], [-1.279, 9.771, 22.288], [3.076, 12.931, 22.324], [1.767, 10.27, 22.269], [-2.987, 11.978, 22.362], [-4.304, 9.313, 22.382], [-0.061, 12.4, 22.355], [-6.061, 11.482, 22.361], [-1.723, 14.606, 22.299], [-7.666, 13.757, 22.324], [-8.989, 11.057, 22.303], [-4.756, 14.132, 22.329], [-10.674, 13.31, 22.286], [-6.402, 16.414, 22.303], [0.143, 10.746, 24.71], [-1.127, 8.1, 24.728], [3.118, 11.186, 24.708], [-1.605, 12.952, 24.768], [-2.869, 10.293, 24.742], [1.413, 13.395, 24.721], [-4.608, 12.496, 24.738], [-5.894, 9.836, 24.757], [-6.298, 14.727, 24.74], [-7.622, 12.056, 24.742], [-3.331, 15.158, 24.712], [-9.288, 14.307, 24.68], [-10.571, 11.643, 24.706], [1.529, 11.726, 27.111], [0.245, 9.07, 27.111], [-1.039, 6.414, 27.111], [-0.183, 13.94, 27.111], [-1.467, 11.283, 27.111], [-2.751, 8.627, 27.111], [-3.179, 13.497, 27.111], [-4.464, 10.841, 27.111], [-4.892, 15.71, 27.111], [-6.176, 13.054, 27.111], [-7.46, 10.398, 27.111], [-7.888, 15.268, 27.111], [-9.172, 12.612, 27.111], [-1.324, 9.66, 29.478], [2.956, 12.759, 29.478], [1.672, 10.103, 29.478], [-3.037, 11.874, 29.478], [-4.321, 9.217, 29.478], [-0.04, 12.316, 29.478], [-6.033, 11.431, 29.478], [-1.752, 14.53, 29.478], [-7.745, 13.645, 29.478], [-9.03, 10.988, 29.478], [-4.749, 14.087, 29.478], [-10.742, 13.202, 29.478], [-6.461, 16.301, 29.478]]}, "structure_relaxed_by_DFT": {"cell_angstrom": [[5.565, 5.755, 0.0], [-11.13, 5.755, 0.0], [0.0, 0.0, 34.978]], "elements": ["Ca", "Ca", "Ca", "Ca", "Ca", "Ca", "O", "O", "O", "O", "O", "O", "O", "O", "O", "O", "O", "O", "Zr", "Zr", "Zr", "Zr", "Zr", "Zr", "O", "O", "O", "O", "O", "O", "Ca", "Ca", "Ca", "Ca", "Ca", "Ca", "O", "O", "O", "O", "O", "O", "O", "O", "O", "O", "O", "O", "Zr", "Zr", "Zr", "Zr", "Zr", "Zr", "O", "O", "O", "O", "O", "O", "Ca", "Ca", "Ca", "Ca", "Ca", "Ca", "O", "O", "O", "O", "O", "O", "O", "O", "O", "O", "O", "O", "Zr", "Zr", "Zr", "Zr", "Zr", "Zr", "O", "O", "O", "O", "O", "O", "Ca", "Ca", "Ca", "Ca", "Ca", "Ca", "O", "O", "O", "O", "O", "O", "O", "O", "O", "O", "O", "O", "Zr", "Zr", "Zr", "Zr", "Zr", "Zr", "O", "O", "O", "O", "O", "O", "Au", "Au", "Au", "Au", "Au", "Au", "Au", "Au", "Au", "Au", "Au", "Au", "Au", "Au", "Au", "Au", "Au", "Au", "Au", "Au", "Au", "Au", "Au", "Au", "Au", "Au", "Au", "Au", "Au", "Au", "Au", "Au", "Au", "Au", "Au", "Au", "Au", "Au", "Au", "Au", "Au", "Au", "Au", "Au", "Au", "Au", "Au", "Au", "Au", "Au", "Au", "Au"], "positions_angstrom": [[-2.648, 6.112, 5.663], [-8.213, 6.112, 5.663], [2.917, 6.112, 5.663], [-5.7, 8.99, 5.663], [-0.135, 3.235, 5.663], [-5.7, 3.235, 5.663], [-2.242, 8.337, 5.5], [-7.806, 8.337, 5.5], [-2.242, 2.582, 5.5], [-6.106, 5.46, 5.5], [5.023, 5.46, 5.5], [-0.542, 5.46, 5.5], [-3.823, 10.406, 7.01], [1.742, 4.65, 7.01], [-3.823, 4.65, 7.01], [-4.525, 7.528, 7.01], [1.04, 1.773, 7.01], [1.04, 7.528, 7.01], [-2.801, 8.65, 7.43], [2.763, 2.894, 7.43], [-2.801, 2.894, 7.43], [-5.546, 5.772, 7.43], [-11.111, 5.772, 7.43], [0.019, 5.772, 7.43], [-1.744, 6.832, 7.862], [-7.308, 6.832, 7.862], [-1.744, 1.076, 7.862], [-6.604, 3.954, 7.862], [-6.604, 9.709, 7.862], [-1.039, 3.954, 7.862], [-8.279, 5.451, 9.476], [2.85, 5.451, 9.476], [-2.714, 5.451, 9.476], [-0.068, 8.329, 9.476], [-5.633, 8.329, 9.476], [-0.068, 2.574, 9.476], [-3.382, 8.876, 9.471], [2.183, 3.121, 9.471], [-3.382, 3.121, 9.471], [-4.966, 5.999, 9.471], [-10.53, 5.999, 9.471], [0.599, 5.999, 9.471], [-6.661, 4.028, 11.0], [-6.661, 9.783, 11.0], [-1.097, 4.028, 11.0], [-1.686, 6.906, 11.0], [-7.251, 6.906, 11.0], [-1.686, 1.15, 11.0], [-5.562, 5.753, 11.458], [-5.562, 11.509, 11.458], [0.003, 5.753, 11.458], [-2.786, 8.631, 11.458], [2.779, 2.876, 11.458], [-2.786, 2.876, 11.458], [-4.469, 7.484, 11.929], [1.096, 1.729, 11.929], [1.096, 7.484, 11.929], [-3.878, 10.362, 11.929], [1.687, 4.607, 11.929], [-3.878, 4.607, 11.929], [-2.869, 6.053, 13.467], [-8.438, 6.058, 13.47], [2.695, 6.053, 13.471], [-5.482, 8.934, 13.468], [0.086, 3.176, 13.469], [-5.483, 3.175, 13.467], [-2.172, 8.386, 13.464], [-7.739, 8.396, 13.471], [-2.172, 2.635, 13.47], [-6.184, 5.509, 13.463], [4.954, 5.517, 13.471], [-0.613, 5.51, 13.468], [-3.9, 10.345, 14.995], [1.664, 4.586, 14.998], [-3.9, 4.584, 14.988], [-4.457, 7.461, 14.991], [1.112, 1.713, 14.998], [1.111, 7.461, 14.992], [-2.777, 8.638, 15.441], [2.793, 2.886, 15.452], [-2.777, 2.885, 15.446], [-5.583, 5.758, 15.439], [-0.014, 0.01, 15.451], [-0.016, 5.763, 15.447], [-1.69, 6.905, 15.928], [-7.253, 6.906, 15.926], [-1.686, 1.154, 15.93], [-6.669, 4.024, 15.919], [-6.664, 9.788, 15.934], [-1.111, 4.034, 15.939], [-8.248, 5.468, 17.517], [2.881, 5.482, 17.532], [-2.689, 5.484, 17.527], [-0.127, 8.364, 17.534], [-5.663, 8.347, 17.536], [-0.108, 2.609, 17.53], [-3.384, 8.859, 17.457], [2.173, 3.116, 17.479], [-3.405, 3.096, 17.475], [-4.979, 5.938, 17.46], [-10.516, 6.007, 17.479], [0.596, 5.984, 17.474], [-6.772, 4.153, 18.95], [-6.746, 9.921, 18.932], [-1.201, 4.157, 18.949], [-1.607, 7.03, 18.941], [-7.193, 7.028, 18.933], [-1.604, 1.284, 18.936], [-5.537, 5.734, 19.388], [-11.082, 5.733, 19.4], [0.033, 5.741, 19.395], [-2.864, 8.602, 19.396], [2.742, 2.864, 19.402], [-2.836, 2.849, 19.392], [-4.543, 7.539, 19.677], [1.035, 1.84, 19.812], [1.012, 7.563, 19.796], [-3.86, 10.408, 19.783], [1.758, 4.718, 19.767], [-3.856, 4.653, 19.795], [-1.157, 9.83, 22.12], [3.154, 12.988, 22.191], [1.832, 10.313, 22.138], [-2.777, 12.075, 22.178], [-4.167, 9.472, 22.219], [0.118, 12.507, 22.233], [-6.143, 11.458, 22.276], [-1.614, 14.635, 22.18], [-7.701, 13.735, 22.243], [-9.055, 10.944, 22.078], [-4.834, 14.003, 22.095], [-10.63, 13.311, 22.093], [-6.42, 16.377, 22.189], [0.188, 10.775, 24.514], [-1.06, 8.11, 24.523], [3.148, 11.178, 24.541], [-1.556, 12.974, 24.578], [-2.787, 10.317, 24.538], [1.497, 13.436, 24.531], [-4.566, 12.456, 24.506], [-5.844, 9.834, 24.576], [-6.264, 14.676, 24.546], [-7.677, 12.004, 24.561], [-3.358, 15.107, 24.47], [-9.297, 14.296, 24.508], [-10.563, 11.613, 24.482], [1.508, 11.703, 26.855], [0.224, 9.046, 26.855], [-1.06, 6.39, 26.855], [-0.204, 13.916, 26.855], [-1.488, 11.26, 26.855], [-2.772, 8.604, 26.855], [-3.2, 13.474, 26.855], [-4.484, 10.817, 26.855], [-4.913, 15.687, 26.855], [-6.197, 13.031, 26.855], [-7.481, 10.375, 26.855], [-7.909, 15.244, 26.855], [-9.193, 12.588, 26.855], [-1.345, 9.637, 29.223], [2.935, 12.736, 29.223], [1.651, 10.08, 29.223], [-3.058, 11.85, 29.223], [-4.342, 9.194, 29.223], [-0.061, 12.293, 29.223], [-6.054, 11.408, 29.223], [-1.773, 14.507, 29.223], [-7.766, 13.621, 29.223], [-9.05, 10.965, 29.223], [-4.77, 14.064, 29.223], [-10.763, 13.178, 29.223], [-6.482, 16.278, 29.223]]}, "run_times": ["search of a film's placings with PET-MAD (172 atoms): 148 s on 16 vCPUs (AMD EPYC).", "r²SCAN+rVV10 relaxation of a slab, 5 runs (52 to 172 atoms): 69 to 1,312 s each on 16 vCPUs (AMD EPYC).", "r²SCAN+rVV10 levels of a slab (172 atoms): 235 s on 16 vCPUs (AMD EPYC)."]}